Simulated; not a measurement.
{"formula": "Pt2As2O7", "space_group": "Fd-3m", "property": "band gap under pressure", "method": {"name": "r²SCAN, from cells of slightly less and more volume with the shape and atoms relaxed, at 0 K", "program": "dft", "known_error": "In our tests of r²SCAN on nine mostly stiff crystals without moments, the gap's dE/d ln V was on average 1.0 eV from the measured one and its dE/dP 7 meV per GPa, though a soft crystal's error per GPa can be many times that."}, "notes": ["The slopes leave out spin–orbit coupling, which can change them.", "The remaining notes are on the crystal's structure and ground state.", "In our tests on compounds of Rh, Ir, Pd, Pt or Au with oxygen or a halogen, the gap in r²SCAN was typically 30 to 50% narrower than HSE06's, which may itself be too wide.", "With spin–orbit coupling a gap in r²SCAN is usually too narrow, so it needn't be nearer the real one than the gap without."], "caution": "Some of these results are doubtful; see the notes after them.", "values": {"gap_slope_with_pressure_meV_per_GPa": 0.2, "gap_slope_with_log_volume_eV": -0.03, "least_direct_gap_slope_with_log_volume_eV": 0.16, "hydrostatic_bulk_modulus_GPa": 208}, "structure": {"origin_choice": 2, "cell": {"a": 9.995}, "sites": [["Pt", "16c", 0, 0, 0], ["As", "16d", 0.5, 0.5, 0.5], ["O", "8b", 0.375, 0.375, 0.375], ["O", "48f", 0.3411, 0.125, 0.125]], "relaxed_in": "r²SCAN", "starting_structure": "a guess, made by putting other elements into another crystal's structure, and relaxing or resizing it with learned potentials"}, "ground_state": {"method": "r²SCAN", "program": "dft", "energy_above_hull_meV_per_atom": 286, "band_gap_eV": 1.17, "band_gap_with_spin_orbit_eV": 0.97, "magnetic_order": "none"}, "notes_on_the_results": {"notes": ["With 2% less and more volume (steps of 0.02 in ln V), and the shape and atoms relaxed, the pressure changes by +4.35 and −3.98 GPa, which is a bulk modulus of 208 GPa.", "The r²SCAN gap changes by −2 meV when squeezed and by −3 meV when stretched, so dE/d ln V is −0.03 eV and dE/dP is 0.2 meV per GPa. The two sides differ, so that slope is rough.", "The least direct gap changes by −6 meV when squeezed and by +1 meV when stretched, so its dE/d ln V is 0.16 eV and its dE/dP is −0.8 meV per GPa. The two sides differ, so that slope is rough.", "A slope of under 1 eV in the volume is within the method's error, so even its sign is unsure."]}, "run_times": {"this_property": ["r²SCAN relaxation in a fixed cell, 3 runs (22 atoms, 6×6×6 k-mesh): from 7 s (1 step) to 10 s (3 steps) on 16 vCPUs (AMD EPYC), summing to 24 s.", "r²SCAN single point with band energies, 3 runs (22 atoms, 4×4×4 k-mesh, bands at 8 k-points): 7 to 8 s each on 4 vCPUs (AMD EPYC), summing to 23 s.", "Together these used 7.9 vCPU-minutes."]}}